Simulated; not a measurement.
{"formula": "Fr3AmSb2O6", "space_group": "P-3m1", "property": "refractive index and optical absorption", "method": {"name": "r²SCAN by independent particles, moved to HSE06's gap, without excitons, local fields, phonons or spin–orbit coupling", "program": "dft", "known_error": "In our test on PbTe, whose gap spin–orbit coupling nearly closes, this method falsely made it a solar cell of 28% efficiency."}, "notes": ["Spin–orbit coupling, which is left out, splits a partly filled f shell, and may change the gap and this spectrum markedly.", "The onsets share the error of HSE06's gap. We have no test on such magnets, and in our tests on four magnetic dioxides of actinides HSE06 missed the measured gap by 0.3 eV on average.", "The remaining notes are on the crystal's structure and ground state.", "Nearly all the compounds of Am and Fr from which the hull is built are copies of like elements' compounds, so a missing competing phase is likelier than usual.", "A partly filled 5f shell has several states in r²SCAN, and a calculation can end in one that is up to 0.1 eV per atom above the lowest, with another gap and another ranking of the magnetic orders. In our tests against measurement, r²SCAN bound trivalent americium too weakly, by about 0.8 eV for each Am atom, and tetravalent by 0.4. So it can make americium divalent where it really isn't.", "The ground state's moments on americium are the spins alone, without the orbital moments that spin–orbit coupling brings. In trivalent americium, the usual kind, the orbital moment cancels the spin, so americium may really have no moment.", "r²SCAN puts the filled 5f levels of americium too high and the empty ones too low, so the real gap may be much wider than r²SCAN's, as it was by 1.5 to 2 eV in our tests of three dioxides.", "The ground state's two gaps alone don't show whether spin–orbit coupling has inverted the bands.", "With spin–orbit coupling a gap in r²SCAN is usually too narrow, unless the bands are inverted, so it needn't be nearer the real one than the gap without.", "r²SCAN can choose the wrong magnetic order, or give one to a crystal that really has none."], "caution": "Some of these results are doubtful; see the notes after them.", "structure": {"cell": {"a": 6.421, "c": 8.069}, "sites": [["Fr", "1a", 0, 0, 0], ["Fr", "2d", "1/3", "2/3", 0.319], ["Am", "1b", 0, 0, 0.5], ["Sb", "2d", "1/3", "2/3", 0.7744], ["O", "6i", 0.1772, 0.8228, 0.6653]], "relaxed_in": "r²SCAN", "starting_structure": "a guess, made by putting other elements into another crystal's structure, with its cell estimated from like compounds, by learned potentials and a fit to DFT's volumes"}, "values": {"refractive_index_at_long_wavelengths": 1.87, "electronic_permittivity": 3.48, "refractive_index_at_589_nm": 1.91, "refractive_index_at_589_nm_by_polarisation": {"across c": 1.95, "along c": 1.85}, "birefringence_at_long_wavelengths": 0.079, "birefringence_at_589_nm": 0.099, "abbe_number": 20, "onset_of_direct_absorption_at_1_per_μm_eV": 3.06, "onset_above_band_gap_eV": 0.16, "onset_of_direct_absorption_at_10_per_μm_eV": 3.1, "direct_absorption_at_589_nm_per_μm": 0, "efficiency_of_an_ideal_solar_cell_0.5_μm_thick_by_direct_absorption_percent": 1.8}, "ground_state": {"method": "r²SCAN", "program": "dft", "energy_above_hull_meV_per_atom": 0, "magnetic_order": "ferromagnetic", "kind_of_order_is_decided_in_this_method": false}, "notes_on_the_results": {"notes": ["Spin–orbit coupling takes much of r²SCAN's gap, so this spectrum, which lacks it, may be far from the real one.", "Every transition is moved up by 2.34 eV, which makes the least direct gap 3.06 eV, as in HSE06. The band gap in HSE06 is 2.90 eV, and without phonons nothing is absorbed between the two.", "The transition across r²SCAN's least direct gap, at H, is weak: its Kane energy 2|p|²/m is 0.06 eV, as a mean over polarisations (0.09 across c and 0.00 along c). That is summed over the 2 transitions within about 0.03 eV of the lowest. No transition at that point up to 3.0 eV higher has a mean Kane energy of 1 eV. But absorption is strong just above that gap, so the transition across the least direct gap doesn't describe the edge.", "The polarisations' onsets lie close together: their spread, from where one reaches 1 per μm to where all do, is 0.03 eV.", "Up to 10 eV, the mean ε₂, smoothed by 0.1 eV, has 7 peaks, of which the lowest in energy and the most prominent are 0.91 at 3.1 eV, 1.4 at 5.0 eV, 2.9 at 6.2 eV and 2.9 at 7.0 eV.", "Sunlight (AM1.5G) offers 2.5 mA/cm² above the band gap of 2.90 eV, of which a film 500 nm thick on a mirror, with no reflection at its front, absorbs 0.8 by direct transitions. With only the radiative loss of a perfect absorber with that gap, a film's efficiency would be 1.8%. That is as uncertain as the absorption near the edge.", "The shift exceeds the gap that it corrects, so the strength of the absorption near the edge is uncertain. Where that absorption is strong, the index is uncertain too, even at long wavelengths. In a magnet one shift for all transitions is crude, and those within an ion's own shell, which colour many such crystals, are missing. With Am, spin–orbit coupling could lower the edge by anything from almost nothing to about 1.2 eV, and no value from this spectrum is corrected for that. If p, d or f levels of Am and Sb form a band edge, spin–orbit coupling mixes them, which can brighten a weak or forbidden transition, though not one that parity forbids. r²SCAN misplaces the f levels of Am, so the transitions from or to them are unreliable.", "The remaining notes are on the crystal's structure and ground state.", "The magnetic order is undecided, since the lowest states are too close to rank with confidence."]}, "run_times": {"this_property": ["HSE06 single point with band energies, 2 runs (12 atoms, 36 k-points, bands at 3 k-points, spin-polarised): 2.3 to 2.4 min each on 32 vCPUs (AMD EPYC).", "PBEsol+U single point, 2 runs (12 atoms, 18 k-points, spin-polarised): 12 s each on 4 vCPUs (AMD EPYC).", "PBEsol+U search for the lowest filling of the orbitals (12 atoms, 18 k-points, spin-polarised, light settings): 66 s on 4 vCPUs (Intel Xeon).", "r²SCAN single point with independent-particle optics, 2 runs (12 atoms, 144 k-points, spin-polarised): 59 s (1 k-point for the optics, 31 empty bands) and 15 min (66 empty bands, k·p interpolation between the k-points) on 4 vCPUs (AMD EPYC).", "Together these used 3.7 vCPU-hours."]}}